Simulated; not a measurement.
{"formula": "KNiPu2S4", "space_group": "Cmcm", "property": "Bader charges", "method": {"name": "r²SCAN, with Bader's analysis of the density", "program": "our DFT code", "known_error": "In our tests on over 100 crystals, our DFT code's and VASP's mean charges of an element differed by 0.01 e in the median, and by about 0.3 e at most, in perchlorates, where our DFT code's match a calculation with all the electrons."}, "notes": ["Sites are numbered by element in the order of the structure's list, and are given only where an element's atoms differ by 0.05 e or more.", "A Bader charge is not an oxidation state: in a salt it's usually smaller, and in an alloy it also counts how the atoms share the space.", "Our own script averages the atoms' charges, and gives any maximum of the density on a bond between two like atoms of a non-metal or metalloid to those atoms.", "Electrons between the atoms, as in an electride, count as an atom's unless the density has a maximum there.", "The values leave out spin–orbit coupling.", "The remaining notes are on the crystal's structure and ground state.", "A partly filled 5f shell has several states in r²SCAN, and a calculation can end in one that is up to 0.1 eV per atom above the lowest, with another gap and another ranking of the magnetic orders. In our tests, r²SCAN's volumes for metals with moments on plutonium ran from 6% too small to 10% too large.", "The ground state's moments on plutonium are the spins alone, without the orbital moments that spin–orbit coupling brings. The real moments on plutonium, and their order, may be quite different, and in many such metals they vanish.", "DFT can miss strong correlation in the 5f bands of plutonium, so the real states at the Fermi level may be quite different.", "Without a U, r²SCAN can turn an insulating sulfide or selenide with moments into a metal, as r²SCAN did GaV₄S₈ in our tests, though most such metals had no gap in HSE06 either.", "r²SCAN can give a metal moments that are too large, or that the real one lacks, and can choose the wrong order."], "caution": "The crystal's structure or ground state is in some doubt; see the notes after the results.", "values": {"mean_charges_e": {"K": 0.83, "Ni": 0.45, "Pu": 1.76, "S": -1.2}, "charges_of_unlike_sites_e": {"S1": -1.31, "S2": -1.12, "S3": -1.19}, "mean_basin_volumes_Å3": {"K": 20.8, "Ni": 13.3, "Pu": 20.2, "S": 28.3}}, "structure": {"cell": {"a": 3.998, "b": 13.777, "c": 13.634}, "sites": [["K", "4c", 0, 0.1052, 0.25], ["Ni", "4c", 0, 0.8389, 0.25], ["Pu", "8f", 0, 0.3657, 0.0592], ["S", "4a", 0, 0, 0], ["S", "4c", 0, 0.422, 0.25], ["S", "8f", 0, 0.2603, 0.616]], "relaxed_in": "r²SCAN", "starting_structure": "a calculated one from the Alexandria database"}, "ground_state": {"method": "r²SCAN", "program": "our DFT code", "energy_above_hull_meV_per_atom": 10, "magnetic_order": "ferrimagnetic", "kind_of_order_is_decided_in_this_method": false}, "notes_on_the_results": {"notes": ["The remaining notes are on the crystal's structure and ground state.", "The magnetic order is undecided, since the lowest states are too close to rank with confidence.", "Spin–orbit coupling takes the ground state's density of states at the Fermi level from 0.34 to 0.46 per eV per atom."]}, "run_times": {"this_property": ["Our DFT code, r²SCAN single point with Bader charges (16 atoms, 240 k-points, spin-polarised): 87 s on 16 vCPUs (Intel Xeon)."]}}